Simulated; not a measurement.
{"material": "amorphous Zr₀.₆Si₀.₄O₂ on InGaAs₂", "family": "amorphous insulators on silicon, germanium and other cubic channels", "design": {"channel": "InGaAs2", "host": "Zr", "guest": "Si", "share": 0.4, "nitrogen": 0}, "what": "one periodic stack of amorphous Zr₀.₆Si₀.₄O₂ and InGaAs₂(001), with two interfaces", "formula": "Ga24In24Zr30As40O112Si20", "method": "A stack is periodic, with two abrupt interfaces on InGaAs₂(001), and has no native oxide, interlayer, hydrogen or fixed charge. Both of the channel's faces end in Ga and In. The insulator has just enough extra anions to take the electrons of the faces' cut bonds. The channel is an unstrained, ordered cell of eight atoms, and not a random alloy. The insulator was melted and quenched between the faces by the learned potential PET-MAD, with every mass set to 25 u, under restraints that keep the channel whole, its back bonds free of anions, the anions apart and the film unpolarised. Then r²SCAN relaxed it for up to about eight steps at one k-point, with the channel's inner planes held, and lined up the two sides by the potentials at their atoms. The insulator's edges are medians over 6 cells of the glass alone, which PET-MAD quenched and r²SCAN relaxed. They are from PBE0 with 1/ε∞ of exact exchange, in one snapshot of PET-MAD's zero-point and 300 K vibrations. The channel's edges are HSE06's at r²SCAN's lattice, with the valence edge raised as spin–orbit coupling raises r²SCAN's. The code is our DFT code, but for the channel's lattice and spin–orbit shift and the glass's ε∞, which are VASP's.", "check_against_measurements": {"summary": "This method failed its check, against internal photoemission from one group on 12 channels and photoemission from seven groups on silicon. Between channels, a change in the insulator's conduction edge over the channel's valence edge was 0.68 eV off (root mean square), where 0.5 was allowed and predicting no change gives 0.70. A change of insulator was 0.69 eV off for electrons, against 0.64, and 0.87 for holes, against 0.92. Without silica, both were about twice as far off as predicting no change. Against internal photoemission, the conduction edges of insulators other than silica lay 0.5 eV too low on silicon, on average, and 0.5 eV too high on germanium. Barriers for holes were 0.7 eV too high on average, and Al₂O₃'s and HfO₂'s on silicon 0.9 to 2.3 eV too high. Nine of the alloy channels weren't compared, SiGe among them. The channel's gap, which the barrier for electrons subtracts, is unchecked, as are the density, the permittivity and the bonds.", "properties": {}}, "caveats": ["The potential feels no long-range field, and it sets where the ions near the interface end up, and so the interface's dipole. Melting eight pairs again in r²SCAN moved their mean barriers by up to 0.7 eV, and the standard errors leave that out.", "A stack has a gap if r²SCAN gives it over 0.3 eV at its one k-point. The others are averaged in, and the mean is unsound if they are the majority.", "By our own rule, a cell is partly crystallised if its cations' strongest Bragg peak is over half a perfect crystal's. Glassy ones have 0.15 to 0.4 of it, and some lie between.", "The hybrid's gaps of these glasses can miss those of real films by about 2 eV either way. Silica's is 9.9 eV against a measured 8.9 (Afanas'ev and Stesmans, 2000)."], "this_stack": {"electron_barrier_ev": 2.633, "hole_barrier_ev": 3.575, "r2scan_gap_at_one_k_point_ev": 1.558}, "mean_of_all_stacks": {"electron_barrier_ev": 3.076, "hole_barrier_ev": 3.131, "percent_with_a_gap": 100.0}, "partly_crystallised": false, "strongest_bragg_peak_of_the_cations": 0.144, "mean_atom_of_the_channel_faces": {"bonds_to_insulator_anions": 2.125, "bonds_to_insulator_cations": 0.125, "bonds_along_the_face": 0.0, "share_with_under_four_bonds": 0.0}, "largest_force_left_ev_angstrom": 0.063, "quench_ps": 13.8, "structure_from_learned_potential": {"lattice_angstrom": [[11.782, 0.0, 0.0], [0.0, 11.782, 0.0], [0.0, 0.0, 33.423]], "sites_fractional": [["Ga", 0.9671, 0.9898, 0.4322], ["In", 0.2524, 0.2504, 0.4473], ["Ga", 0.9769, 0.5035, 0.4343], ["In", 0.2741, 0.7636, 0.4362], ["Ga", 0.4793, 0.0003, 0.4278], ["In", 0.7791, 0.2702, 0.4402], ["Ga", 0.5132, 0.5035, 0.448], ["In", 0.7523, 0.7702, 0.4396], ["As", 0.1236, 0.3848, 0.401], ["As", 0.3601, 0.1313, 0.3913], ["As", 0.111, 0.8686, 0.398], ["As", 0.4007, 0.6231, 0.3975], ["As", 0.6055, 0.3632, 0.4014], ["As", 0.8969, 0.1466, 0.3928], ["As", 0.6012, 0.8683, 0.3942], ["As", 0.8709, 0.6324, 0.3922], ["Ga", 0.0134, 0.2644, 0.3513], ["In", 0.2396, 0.9919, 0.3508], ["Ga", 0.9971, 0.7482, 0.3511], ["In", 0.2548, 0.5052, 0.3536], ["Ga", 0.4958, 0.246, 0.352], ["In", 0.7574, 0.9959, 0.3594], ["Ga", 0.4971, 0.7466, 0.3499], ["In", 0.7383, 0.4909, 0.354], ["As", 0.1151, 0.125, 0.3084], ["As", 0.385, 0.375, 0.3084], ["As", 0.1151, 0.625, 0.3084], ["As", 0.385, 0.875, 0.3084], ["As", 0.6151, 0.125, 0.3084], ["As", 0.885, 0.375, 0.3084], ["As", 0.6151, 0.625, 0.3084], ["As", 0.885, 0.875, 0.3084], ["Ga", 0.0, 0.0, 0.2644], ["In", 0.25, 0.25, 0.2644], ["Ga", 0.0, 0.5, 0.2644], ["In", 0.25, 0.75, 0.2644], ["Ga", 0.5, 0.0, 0.2644], ["In", 0.75, 0.25, 0.2644], ["Ga", 0.5, 0.5, 0.2644], ["In", 0.75, 0.75, 0.2644], ["As", 0.1151, 0.375, 0.2203], ["As", 0.385, 0.125, 0.2203], ["As", 0.1151, 0.875, 0.2203], ["As", 0.385, 0.625, 0.2203], ["As", 0.6151, 0.375, 0.2203], ["As", 0.885, 0.125, 0.2203], ["As", 0.6151, 0.875, 0.2203], ["As", 0.885, 0.625, 0.2203], ["Ga", 0.0, 0.25, 0.1762], ["In", 0.25, 0.0, 0.1762], ["Ga", 0.0, 0.75, 0.1762], ["In", 0.25, 0.5, 0.1762], ["Ga", 0.5, 0.25, 0.1762], ["In", 0.75, 0.0, 0.1762], ["Ga", 0.5, 0.75, 0.1762], ["In", 0.75, 0.5, 0.1762], ["As", 0.1151, 0.125, 0.1322], ["As", 0.385, 0.375, 0.1322], ["As", 0.1151, 0.625, 0.1322], ["As", 0.385, 0.875, 0.1322], ["As", 0.6151, 0.125, 0.1322], ["As", 0.885, 0.375, 0.1322], ["As", 0.6151, 0.625, 0.1322], ["As", 0.885, 0.875, 0.1322], ["Ga", 0.992, 0.0074, 0.0881], ["In", 0.2545, 0.253, 0.0866], ["Ga", 0.9918, 0.5064, 0.0906], ["In", 0.2483, 0.7531, 0.0895], ["Ga", 0.5071, 0.9971, 0.0877], ["In", 0.7467, 0.2558, 0.0841], ["Ga", 0.4978, 0.4981, 0.0887], ["In", 0.7469, 0.7574, 0.0875], ["As", 0.1136, 0.3932, 0.0499], ["As", 0.4132, 0.1368, 0.0449], ["As", 0.1107, 0.8803, 0.0474], ["As", 0.391, 0.6359, 0.0471], ["As", 0.6036, 0.3821, 0.0421], ["As", 0.8871, 0.1276, 0.0387], ["As", 0.6328, 0.888, 0.0389], ["As", 0.8848, 0.6331, 0.0436], ["Ga", 0.9934, 0.2869, 0.005], ["In", 0.264, 0.007, 0.0158], ["Ga", 0.0039, 0.7558, 0.0012], ["In", 0.2364, 0.5296, 0.0072], ["Ga", 0.5659, 0.2061, 0.9886], ["In", 0.7807, 0.999, 0.9827], ["Ga", 0.5068, 0.7577, 0.0028], ["In", 0.7139, 0.5436, 0.0044], ["O", 0.4316, 0.6622, 0.8897], ["O", 0.4999, 0.7272, 0.7311], ["O", 0.1347, 0.2098, 0.4891], ["Zr", 0.9835, 0.6013, 0.5956], ["O", 0.57, 0.2189, 0.5271], ["O", 0.4215, 0.9365, 0.9142], ["O", 0.3999, 0.2617, 0.4794], ["Zr", 0.279, 0.5315, 0.5223], ["O", 0.5705, 0.5051, 0.6869], ["Zr", 0.6883, 0.8359, 0.845], ["O", 0.8932, 0.9511, 0.6923], ["O", 0.1228, 0.0118, 0.7248], ["O", 0.2879, 0.934, 0.8431], ["O", 0.0866, 0.7716, 0.8144], ["Zr", 0.4094, 0.8382, 0.8598], ["Zr", 0.5524, 0.0743, 0.9041], ["O", 0.1268, 0.1711, 0.655], ["O", 0.2573, 0.183, 0.8701], ["Zr", 0.1611, 0.6385, 0.7008], ["O", 0.5521, 0.092, 0.4632], ["O", 0.9059, 0.8399, 0.9699], ["Si", 0.9806, 0.8531, 0.8231], ["O", 0.223, 0.6768, 0.7588], ["Zr", 0.7129, 0.4313, 0.667], ["Zr", 0.4554, 0.7421, 0.5755], ["O", 0.4521, 0.2326, 0.9528], ["O", 0.7346, 0.4821, 0.9437], ["O", 0.7485, 0.3475, 0.7189], ["Zr", 0.5977, 0.313, 0.7556], ["O", 0.3476, 0.4774, 0.85], ["O", 0.1016, 0.6263, 0.5513], ["O", 0.6342, 0.4551, 0.8678], ["O", 0.5939, 0.6591, 0.9697], ["O", 0.9511, 0.9072, 0.7792], ["Si", 0.1532, 0.6995, 0.9263], ["O", 0.8542, 0.5124, 0.6776], ["O", 0.2851, 0.919, 0.6802], ["O", 0.0732, 0.947, 0.6484], ["Zr", 0.1383, 0.0782, 0.604], ["Zr", 0.8759, 0.158, 0.8851], ["O", 0.7416, 0.8594, 0.9014], ["O", 0.2462, 0.2471, 0.7182], ["Si", 0.3645, 0.938, 0.6406], ["Zr", 0.9074, 0.864, 0.9082], ["O", 0.0487, 0.1476, 0.8869], ["O", 0.0341, 0.7394, 0.9089], ["O", 0.5405, 0.5797, 0.7819], ["O", 0.9798, 0.2603, 0.5434], ["Zr", 0.6916, 0.5557, 0.8204], ["Zr", 0.7847, 0.5327, 0.5013], ["O", 0.7795, 0.1821, 0.4954], ["O", 0.8868, 0.7591, 0.6093], ["O", 0.2384, 0.9987, 0.9552], ["Si", 0.7025, 0.2518, 0.529], ["O", 0.4859, 0.4534, 0.9325], ["Zr", 0.9033, 0.1105, 0.6655], ["O", 0.0208, 0.9374, 0.86], ["O", 0.0318, 0.8035, 0.5098], ["O", 0.6945, 0.7349, 0.7834], ["Zr", 0.5897, 0.5701, 0.9138], ["O", 0.0925, 0.2624, 0.9644], ["O", 0.9418, 0.1252, 0.6062], ["Zr", 0.8798, 0.3096, 0.5991], ["Zr", 0.7935, 0.8799, 0.7404], ["O", 0.1031, 0.802, 0.7023], ["O", 0.0364, 0.5509, 0.7322], ["O", 0.6414, 0.5585, 0.4719], ["Zr", 0.165, 0.0504, 0.853], ["O", 0.3144, 0.5907, 0.687], ["Zr", 0.1405, 0.2799, 0.9097], ["Si", 0.1274, 0.2501, 0.6938], ["Si", 0.4787, 0.1621, 0.4962], ["O", 0.8488, 0.7472, 0.7082], ["O", 0.4265, 0.3865, 0.7391], ["O", 0.7281, 0.3863, 0.5263], ["O", 0.7414, 0.1039, 0.6567], ["O", 0.8264, 0.0782, 0.7479], ["O", 0.9833, 0.5929, 0.4827], ["O", 0.6747, 0.1826, 0.7945], ["O", 0.1103, 0.5538, 0.8101], ["O", 0.8697, 0.2905, 0.9227], ["O", 0.0551, 0.6527, 0.6498], ["Si", 0.1172, 0.2717, 0.5318], ["O", 0.5614, 0.1878, 0.7186], ["Si", 0.0979, 0.4825, 0.7686], ["O", 0.9843, 0.4403, 0.6], ["O", 0.8565, 0.5575, 0.8337], ["O", 0.5116, 0.3188, 0.8097], ["O", 0.8817, 0.1059, 0.8212], ["O", 0.2973, 0.2741, 0.7947], ["O", 0.6989, 0.138, 0.8796], ["Si", 0.1783, 0.6776, 0.8039], ["O", 0.7747, 0.725, 0.4987], ["O", 0.7334, 0.3898, 0.6113], ["O", 0.651, 0.9258, 0.7164], ["Si", 0.7927, 0.3555, 0.9551], ["O", 0.5007, 0.2166, 0.8752], ["O", 0.2079, 0.9406, 0.5053], ["O", 0.4732, 0.0136, 0.6516], ["O", 0.9878, 0.0109, 0.4876], ["O", 0.3935, 0.8433, 0.5347], ["O", 0.5575, 0.9448, 0.8618], ["O", 0.8354, 0.9171, 0.423], ["O", 0.6232, 0.7484, 0.5729], ["O", 0.7647, 0.1953, 0.568], ["O", 0.0608, 0.3941, 0.8769], ["O", 0.7244, 0.9557, 0.7991], ["O", 0.647, 0.6743, 0.8653], ["Si", 0.3224, 0.8961, 0.9447], ["O", 0.6125, 0.0637, 0.9614], ["O", 0.3805, 0.8462, 0.9853], ["Zr", 0.6498, 0.2892, 0.8464], ["Si", 0.7712, 0.0851, 0.793], ["Zr", 0.8882, 0.0871, 0.5423], ["Si", 0.3211, 0.5929, 0.8723], ["Zr", 0.4499, 0.5643, 0.7203], ["O", 0.8299, 0.305, 0.8489], ["O", 0.8101, 0.9426, 0.5494], ["Zr", 0.9438, 0.42, 0.8363], ["O", 0.8729, 0.0295, 0.927], ["O", 0.2208, 0.444, 0.7532], ["O", 0.4043, 0.8139, 0.6246], ["O", 0.2167, 0.5907, 0.9051], ["O", 0.847, 0.6026, 0.5559], ["Zr", 0.7809, 0.775, 0.557], ["O", 0.0082, 0.2046, 0.7185], ["O", 0.694, 0.2698, 0.9679], ["Zr", 0.9477, 0.7986, 0.6654], ["O", 0.3775, 0.9055, 0.4598], ["O", 0.3912, 0.5015, 0.4822], ["O", 0.1184, 0.1061, 0.8021], ["Si", 0.3466, 0.9425, 0.5064], ["O", 0.2003, 0.6627, 0.4859], ["O", 0.1789, 0.2023, 0.5679], ["O", 0.3722, 0.5992, 0.5647], ["O", 0.8589, 0.4243, 0.4591], ["O", 0.0894, 0.3801, 0.6868], ["Si", 0.5559, 0.7184, 0.7747], ["O", 0.8758, 0.3863, 0.9925], ["O", 0.7046, 0.4053, 0.7941], ["Si", 0.3945, 0.3582, 0.9471], ["O", 0.0474, 0.9908, 0.5578], ["Si", 0.1514, 0.9274, 0.6891], ["O", 0.1767, 0.3985, 0.529], ["Si", 0.0748, 0.9347, 0.5147], ["Zr", 0.3694, 0.3066, 0.8477], ["Zr", 0.6023, 0.0576, 0.6855], ["O", 0.8684, 0.8019, 0.8439], ["Si", 0.3027, 0.3313, 0.7516], ["O", 0.2518, 0.7988, 0.9199], ["Si", 0.0732, 0.6725, 0.5063], ["O", 0.8866, 0.2888, 0.6601], ["O", 0.3304, 0.3979, 0.9866], ["Zr", 0.9307, 0.3957, 0.7101], ["O", 0.0004, 0.3862, 0.7769], ["O", 0.1301, 0.6692, 0.9744], ["Zr", 0.0067, 0.0707, 0.7621], ["O", 0.5032, 0.7947, 0.8107], ["O", 0.2854, 0.0001, 0.6075], ["O", 0.3974, 0.0647, 0.5178], ["O", 0.281, 0.6878, 0.8373], ["O", 0.3032, 0.3482, 0.9107]]}, "structure_after_r2scan": {"lattice_angstrom": [[11.782, 0.0, 0.0], [0.0, 11.782, 0.0], [0.0, 0.0, 33.423]], "sites_fractional": [["Ga", 0.9687, 0.9838, 0.4316], ["In", 0.2541, 0.243, 0.447], ["Ga", 0.9767, 0.495, 0.4337], ["In", 0.2731, 0.7554, 0.4356], ["Ga", 0.4808, 0.9962, 0.4266], ["In", 0.7778, 0.2602, 0.4396], ["Ga", 0.5146, 0.4959, 0.4449], ["In", 0.7565, 0.7643, 0.4397], ["As", 0.1247, 0.3797, 0.4014], ["As", 0.3626, 0.1288, 0.3908], ["As", 0.112, 0.8632, 0.398], ["As", 0.4026, 0.6207, 0.3964], ["As", 0.6074, 0.3562, 0.4003], ["As", 0.8984, 0.1409, 0.3922], ["As", 0.6047, 0.8646, 0.3944], ["As", 0.8731, 0.6277, 0.3923], ["Ga", 0.0133, 0.2629, 0.3512], ["In", 0.2388, 0.99, 0.3509], ["Ga", 0.9961, 0.7464, 0.3509], ["In", 0.2532, 0.5032, 0.3538], ["Ga", 0.495, 0.2447, 0.351], ["In", 0.7544, 0.9958, 0.3581], ["Ga", 0.4972, 0.7472, 0.3495], ["In", 0.7378, 0.4891, 0.3538], ["As", 0.1151, 0.125, 0.3084], ["As", 0.385, 0.375, 0.3084], ["As", 0.1151, 0.625, 0.3084], ["As", 0.385, 0.875, 0.3084], ["As", 0.6151, 0.125, 0.3084], ["As", 0.885, 0.375, 0.3084], ["As", 0.6151, 0.625, 0.3084], ["As", 0.885, 0.875, 0.3084], ["Ga", 0.0, 0.0, 0.2644], ["In", 0.25, 0.25, 0.2644], ["Ga", 0.0, 0.5, 0.2644], ["In", 0.25, 0.75, 0.2644], ["Ga", 0.5, 0.0, 0.2644], ["In", 0.75, 0.25, 0.2644], ["Ga", 0.5, 0.5, 0.2644], ["In", 0.75, 0.75, 0.2644], ["As", 0.1151, 0.375, 0.2203], ["As", 0.385, 0.125, 0.2203], ["As", 0.1151, 0.875, 0.2203], ["As", 0.385, 0.625, 0.2203], ["As", 0.6151, 0.375, 0.2203], ["As", 0.885, 0.125, 0.2203], ["As", 0.6151, 0.875, 0.2203], ["As", 0.885, 0.625, 0.2203], ["Ga", 0.0, 0.25, 0.1762], ["In", 0.25, 0.0, 0.1762], ["Ga", 0.0, 0.75, 0.1762], ["In", 0.25, 0.5, 0.1762], ["Ga", 0.5, 0.25, 0.1762], ["In", 0.75, 0.0, 0.1762], ["Ga", 0.5, 0.75, 0.1762], ["In", 0.75, 0.5, 0.1762], ["As", 0.1151, 0.125, 0.1322], ["As", 0.385, 0.375, 0.1322], ["As", 0.1151, 0.625, 0.1322], ["As", 0.385, 0.875, 0.1322], ["As", 0.6151, 0.125, 0.1322], ["As", 0.885, 0.375, 0.1322], ["As", 0.6151, 0.625, 0.1322], ["As", 0.885, 0.875, 0.1322], ["Ga", 0.9921, 0.0052, 0.0881], ["In", 0.2555, 0.251, 0.0872], ["Ga", 0.9942, 0.5029, 0.0906], ["In", 0.251, 0.7496, 0.0894], ["Ga", 0.5085, 0.9939, 0.0875], ["In", 0.7471, 0.2546, 0.0845], ["Ga", 0.5004, 0.4965, 0.0894], ["In", 0.7502, 0.7529, 0.0874], ["As", 0.1114, 0.3841, 0.0495], ["As", 0.4114, 0.132, 0.0441], ["As", 0.1085, 0.8727, 0.048], ["As", 0.388, 0.6257, 0.0466], ["As", 0.5985, 0.3746, 0.043], ["As", 0.8816, 0.1197, 0.0392], ["As", 0.6276, 0.8756, 0.0385], ["As", 0.884, 0.6235, 0.0439], ["Ga", 0.9882, 0.2771, 0.0056], ["In", 0.2615, 0.998, 0.0163], ["Ga", 0.0071, 0.7418, 0.0023], ["In", 0.2385, 0.513, 0.0063], ["Ga", 0.5584, 0.1877, 0.9896], ["In", 0.7685, 0.9863, 0.9853], ["Ga", 0.5016, 0.744, 0.0013], ["In", 0.7121, 0.5323, 0.0051], ["O", 0.4262, 0.6499, 0.889], ["O", 0.4881, 0.7107, 0.733], ["O", 0.1289, 0.197, 0.4858], ["Zr", 0.9811, 0.5855, 0.5948], ["O", 0.5699, 0.2059, 0.5284], ["O", 0.4025, 0.9279, 0.9125], ["O", 0.3925, 0.2471, 0.484], ["Zr", 0.2809, 0.5118, 0.518], ["O", 0.5605, 0.5136, 0.6802], ["Zr", 0.6809, 0.8101, 0.8476], ["O", 0.9088, 0.9353, 0.6997], ["O", 0.1407, 0.9898, 0.7232], ["O", 0.2778, 0.9161, 0.8403], ["O", 0.0699, 0.7316, 0.8167], ["Zr", 0.4002, 0.8238, 0.8598], ["Zr", 0.5365, 0.0606, 0.9064], ["O", 0.1284, 0.155, 0.6513], ["O", 0.2396, 0.1664, 0.8648], ["Zr", 0.1548, 0.6169, 0.7014], ["O", 0.5512, 0.0866, 0.4631], ["O", 0.9064, 0.8203, 0.9712], ["Si", 0.9729, 0.8231, 0.8252], ["O", 0.2115, 0.6577, 0.7588], ["Zr", 0.6993, 0.4265, 0.6656], ["Zr", 0.4577, 0.7198, 0.5707], ["O", 0.4561, 0.2175, 0.9492], ["O", 0.7197, 0.4602, 0.945], ["O", 0.7273, 0.3314, 0.7142], ["Zr", 0.5912, 0.2793, 0.756], ["O", 0.3456, 0.4588, 0.8509], ["O", 0.0988, 0.6155, 0.5514], ["O", 0.6315, 0.4301, 0.8671], ["O", 0.5878, 0.6437, 0.9683], ["O", 0.9467, 0.876, 0.7809], ["Si", 0.1479, 0.6805, 0.9267], ["O", 0.85, 0.49, 0.6771], ["O", 0.2866, 0.8936, 0.6744], ["O", 0.0694, 0.9362, 0.6475], ["Zr", 0.1412, 0.0639, 0.6], ["Zr", 0.8625, 0.1343, 0.8892], ["O", 0.7349, 0.8253, 0.9046], ["O", 0.2455, 0.2281, 0.7146], ["Si", 0.3663, 0.9165, 0.6353], ["Zr", 0.8997, 0.8396, 0.9109], ["O", 0.038, 0.121, 0.8885], ["O", 0.0265, 0.7139, 0.9096], ["O", 0.5344, 0.5569, 0.7806], ["O", 0.9779, 0.2469, 0.5417], ["Zr", 0.6859, 0.5277, 0.8185], ["Zr", 0.7833, 0.5208, 0.5002], ["O", 0.7782, 0.1692, 0.4944], ["O", 0.8874, 0.7465, 0.6091], ["O", 0.2251, 0.9832, 0.9563], ["Si", 0.7025, 0.2383, 0.5284], ["O", 0.4724, 0.4389, 0.929], ["Zr", 0.9138, 0.0841, 0.6621], ["O", 0.0192, 0.9067, 0.861], ["O", 0.0342, 0.7908, 0.5073], ["O", 0.6893, 0.7076, 0.7818], ["Zr", 0.5849, 0.5512, 0.9136], ["O", 0.0843, 0.2492, 0.9642], ["O", 0.945, 0.1077, 0.6028], ["Zr", 0.8784, 0.2918, 0.5987], ["Zr", 0.7875, 0.8525, 0.7425], ["O", 0.1047, 0.7836, 0.6994], ["O", 0.0279, 0.5279, 0.7316], ["O", 0.6386, 0.5471, 0.4724], ["Zr", 0.1503, 0.0293, 0.8508], ["O", 0.3073, 0.5735, 0.6859], ["Zr", 0.1298, 0.2572, 0.9089], ["Si", 0.1245, 0.2272, 0.6917], ["Si", 0.4775, 0.1493, 0.4977], ["O", 0.8431, 0.7278, 0.706], ["O", 0.4265, 0.3644, 0.7352], ["O", 0.7296, 0.3725, 0.5259], ["O", 0.7517, 0.0653, 0.6553], ["O", 0.826, 0.0541, 0.7556], ["O", 0.9838, 0.5794, 0.4828], ["O", 0.6632, 0.151, 0.7971], ["O", 0.1112, 0.5198, 0.8084], ["O", 0.8564, 0.2773, 0.9225], ["O", 0.046, 0.6328, 0.6505], ["Si", 0.1135, 0.2578, 0.5287], ["O", 0.5617, 0.1524, 0.7184], ["Si", 0.0932, 0.4549, 0.766], ["O", 0.9802, 0.4241, 0.5998], ["O", 0.8516, 0.5265, 0.8288], ["O", 0.5029, 0.2971, 0.8083], ["O", 0.8413, 0.0501, 0.8359], ["O", 0.2882, 0.2606, 0.7912], ["O", 0.6821, 0.1336, 0.8874], ["Si", 0.1695, 0.6487, 0.8043], ["O", 0.776, 0.7113, 0.4985], ["O", 0.7314, 0.37, 0.6125], ["O", 0.6553, 0.8996, 0.7128], ["Si", 0.784, 0.3375, 0.957], ["O", 0.4839, 0.1918, 0.8715], ["O", 0.2107, 0.928, 0.5046], ["O", 0.4769, 0.9888, 0.6472], ["O", 0.9909, 0.001, 0.4872], ["O", 0.3948, 0.821, 0.5299], ["O", 0.5539, 0.9225, 0.8654], ["O", 0.8368, 0.9118, 0.4259], ["O", 0.6249, 0.7311, 0.5714], ["O", 0.7661, 0.1802, 0.5669], ["O", 0.0528, 0.3691, 0.8748], ["O", 0.7052, 0.9213, 0.797], ["O", 0.6441, 0.6454, 0.8638], ["Si", 0.3097, 0.8823, 0.9445], ["O", 0.5986, 0.0451, 0.963], ["O", 0.3758, 0.8344, 0.9838], ["Zr", 0.6403, 0.2654, 0.8469], ["Si", 0.7573, 0.0501, 0.7981], ["Zr", 0.8893, 0.0723, 0.54], ["Si", 0.3178, 0.5755, 0.8727], ["Zr", 0.4444, 0.549, 0.7187], ["O", 0.8262, 0.2709, 0.846], ["O", 0.8103, 0.9291, 0.5475], ["Zr", 0.9372, 0.3872, 0.8335], ["O", 0.8585, 0.0059, 0.93], ["O", 0.2173, 0.4269, 0.7477], ["O", 0.4032, 0.7924, 0.6189], ["O", 0.2152, 0.5724, 0.9063], ["O", 0.8458, 0.5889, 0.5558], ["Zr", 0.7819, 0.7618, 0.5562], ["O", 0.0086, 0.1713, 0.715], ["O", 0.6956, 0.2459, 0.9745], ["Zr", 0.9469, 0.7802, 0.6655], ["O", 0.3772, 0.8996, 0.4574], ["O", 0.3879, 0.4826, 0.4768], ["O", 0.0872, 0.0818, 0.8009], ["Si", 0.3495, 0.928, 0.5047], ["O", 0.2012, 0.6477, 0.4849], ["O", 0.1788, 0.1872, 0.5641], ["O", 0.3768, 0.5763, 0.5601], ["O", 0.8568, 0.4156, 0.4576], ["O", 0.0806, 0.3563, 0.6865], ["Si", 0.5495, 0.6964, 0.7756], ["O", 0.8714, 0.3771, 0.9922], ["O", 0.6983, 0.375, 0.7926], ["Si", 0.3881, 0.3391, 0.9448], ["O", 0.0482, 0.9721, 0.5568], ["Si", 0.1555, 0.9076, 0.6859], ["O", 0.1711, 0.385, 0.5258], ["Si", 0.0772, 0.9211, 0.5131], ["Zr", 0.3577, 0.2872, 0.8456], ["Zr", 0.6056, 0.0308, 0.6822], ["O", 0.8578, 0.7774, 0.8452], ["Si", 0.3004, 0.3141, 0.7478], ["O", 0.242, 0.784, 0.9192], ["Si", 0.0744, 0.659, 0.5058], ["O", 0.8878, 0.2593, 0.6592], ["O", 0.3279, 0.3765, 0.9854], ["Zr", 0.9215, 0.3704, 0.708], ["O", 0.9979, 0.3561, 0.7737], ["O", 0.1312, 0.6544, 0.9752], ["Zr", 0.0045, 0.0293, 0.7552], ["O", 0.5011, 0.7713, 0.8128], ["O", 0.2865, 0.9818, 0.6032], ["O", 0.4038, 0.0457, 0.5192], ["O", 0.2726, 0.6655, 0.837], ["O", 0.2948, 0.3202, 0.9096]]}, "definitions": "The barrier for holes is the channel's valence edge less the insulator's, and that for electrons is the insulator's conduction edge less the channel's. By our own rule, the glass's valence edge passes over one filled level for every 20 anions, which in oxides usually puts it 0.2 to 0.7 eV under the highest, and with nitrogen can put it further. Its conduction edge passes over up to as many empty levels that are spread over fewer than ten atoms.", "run_times": ["r²SCAN and HSE06 on the channel's crystal in our DFT code (8 atoms): 279 s on 16 vCPUs (AMD EPYC).", "melt, quench and vibrations of the glass with PET-MAD, 6 runs (105 atoms): 1,181 to 1,304 s each on 4 vCPUs (Intel Xeon).", "r²SCAN relaxation of the glass in our DFT code, 6 runs (105 atoms): 92 to 478 s each on 16 vCPUs (AMD EPYC, Intel Xeon).", "levels of the glass in our DFT code, once with HSE06 and twice with dielectric-dependent PBE0, 6 runs (105 atoms): 206 to 408 s each on 16 vCPUs (AMD EPYC, Intel Xeon).", "melt and quench of the insulator on the channel with PET-MAD, 10 runs (250 atoms): 950 to 1,869 s each on 16 vCPUs (AMD EPYC, Intel Xeon).", "r²SCAN relaxation of the stack in our DFT code, 10 runs (250 atoms): 314 to 780 s each on 16 vCPUs (AMD EPYC, Intel Xeon)."]}